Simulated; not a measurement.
{"formula": "NbTe4", "space_group": "P4/ncc", "property": "Bader charges", "method": {"name": "r²SCAN+rVV10, with Bader's analysis of the density", "program": "our DFT code", "known_error": "In our tests on over 100 crystals, our DFT code's and VASP's mean charges of an element differed by 0.01 e in the median, and by about 0.3 e at most, in perchlorates, where our DFT code's match a calculation with all the electrons."}, "notes": ["Sites are numbered by element in the order of the structure's list, and are given only where an element's atoms differ by 0.05 e or more.", "A Bader charge is not an oxidation state: in a salt it's usually smaller, and in an alloy it also counts how the atoms share the space.", "Our own script averages the atoms' charges, and gives any maximum of the density on a bond between two like atoms of a non-metal or metalloid to those atoms.", "Electrons between the atoms, as in an electride, count as an atom's unless the density has a maximum there.", "The values leave out spin–orbit coupling."], "values": {"mean_charges_e": {"Nb": 1.2, "Te": -0.3}, "charges_of_unlike_sites_e": {"Nb1": 1.23, "Nb2": 1.24, "Nb3": 1.14, "Te1": -0.35, "Te2": -0.3, "Te3": -0.25}, "mean_basin_volumes_Å3": {"Nb": 14.9, "Te": 33.3}}, "structure": {"origin_choice": 2, "cell": {"a": 9.265, "c": 20.74}, "sites": [["Nb", "4c", 0.25, 0.25, 0.069], ["Nb", "4c", 0.25, 0.25, 0.2638], ["Nb", "4c", 0.25, 0.25, 0.4155], ["Te", "16g", 0.0062, 0.1653, 0.3354], ["Te", "16g", 0.011, 0.1569, 0.9969], ["Te", "16g", 0.0342, 0.1529, 0.6662]], "relaxed_in": "r²SCAN+rVV10", "starting_structure": "a calculated one from the Open Quantum Materials Database"}, "ground_state": {"method": "r²SCAN+rVV10", "program": "our DFT code", "energy_above_hull_meV_per_atom": 0, "magnetic_order": "none"}, "run_times": {"this_property": ["Our DFT code, r²SCAN+rVV10 single point with Bader charges (60 atoms, 64 k-points): 2.0 min on 16 vCPUs (AMD EPYC)."]}}